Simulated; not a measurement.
{"formula": "CuBS2", "space_group": "P2_1", "property": "elastic stiffness", "method": {"name": "r²SCAN, from the stresses under strains of about 1% with the atoms relaxed, at 0 K", "program": "dft", "known_error": "In our tests of r²SCAN on semiconductors and insulators without moments, the bulk modulus was typically 6% from the measured one (167 crystals), and the shear modulus 4%, mostly too high (57)."}, "notes": ["The constants are the independent ones, in Voigt's notation, with x along a and y in the plane of a and b.", "The first three moduli are a polycrystal's, as Hill's means of Reuss's and Voigt's bounds, and they give the sound speeds and the Debye temperature. The hydrostatic bulk modulus is a single crystal's, in the limit of zero pressure. The minimum conductivity is Cahill's estimate of what vibrations alone would carry in the same solid fully disordered, at high temperature, and isn't the crystal's.", "An elastically stable crystal can still have unstable vibrations.", "The remaining notes are on the crystal's structure and ground state.", "r²SCAN puts Cu's and Ag's filled d levels too high, so such a compound's gap is typically 0.6 to 1.1 eV too narrow, and can close."], "caution": "The crystal's structure or ground state is in some doubt; see the notes after the results.", "values": {"bulk_modulus_GPa": 64.9, "shear_modulus_GPa": 30.3, "young_modulus_GPa": 78.6, "poisson_ratio": 0.3, "elastically_stable": true, "elastic_constants_GPa": {"C11": 99.8, "C12": 54.9, "C13": 43.2, "C22": 87.6, "C23": 32.6, "C33": 161, "C44": 31.9, "C55": 24.8, "C66": 41.1, "C15": -3.3, "C25": 8.0, "C35": 23.2, "C46": -7.0}, "density_g_per_cm3": 3.64, "hydrostatic_bulk_modulus_GPa": 62.0, "bulk_modulus_bounds_GPa": [62.0, 67.8], "shear_modulus_bounds_GPa": [26.5, 34.1], "universal_anisotropy_index": 1.5, "bulk_over_shear_modulus": 2.14, "young_moduli_along_x_y_z_GPa": [55.8, 53.5, 118], "linear_compressibilities_along_x_y_z_per_TPa": [3.28, 8.25, 4.59], "longitudinal_sound_speed_km_per_s": 5.38, "transverse_sound_speed_km_per_s": 2.88, "mean_sound_speed_km_per_s": 3.22, "debye_temperature_K": 382, "minimum_lattice_thermal_conductivity_W_per_m_K": 0.99}, "structure": {"cell": {"a": 3.927, "b": 4.74, "c": 6.786, "beta": 91.99}, "sites": [["Cu", "2a", 0.2232, 0, 0.1465], ["B", "2a", 0.0788, 0.1446, 0.63], ["S", "2a", 0.1968, 0.3287, 0.3977], ["S", "2a", 0.2686, 0.2554, 0.8613]], "relaxed_in": "r²SCAN", "starting_structure": "a calculated one from the Alexandria database"}, "ground_state": {"method": "r²SCAN", "program": "dft", "energy_above_hull_meV_per_atom": 68, "magnetic_order": "none"}, "notes_on_the_results": {"notes": ["The remaining notes are on the crystal's structure and ground state.", "The crystal lies 68 meV per atom above another structure of this formula, one from the Materials Project in space group I-42d."]}, "run_times": {"this_property": ["r²SCAN relaxation in a fixed cell for the elastic constants, 9 runs (8 atoms, 144 k-points): from 7 s (2 steps) to 17 s (5 steps) on 16 vCPUs (AMD EPYC), summing to 1.9 min."]}}